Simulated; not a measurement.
{"formula": "Al2SiO4(OH)2", "space_group": "Pnma", "property": "the elastic constants, and the bulk, shear and Young's moduli", "method": {"name": "small strains, starting from the crystal as relaxed in PBEsol", "program": "our DFT code", "run_in": "PBEsol", "as_run": ["Our DFT code strained the relaxed crystal, in PBEsol."], "in_general": "The cell is strained slightly along each independent direction, its atoms are relaxed, and the elastic constants are read from the stresses, in the ground state's own method and magnetic order. The moduli are Hill's means for a dense polycrystal at 0 K. They say how a perfect crystal gives at first, and nothing of when it yields or breaks. Our DFT code, VASP or ABINIT gives the forces and stresses, and our own scripts fit the constants to them. Outside our DFT code they also relax the atoms, and they correct VASP's stress for its cutoff.", "caveats": ["The real crystal has each H in one of two places at random. This is an ordered model of it."]}, "notes": ["Our DFT code strained the relaxed crystal, in PBEsol."], "caution": "Some of these results are doubtful; see the notes after them.", "structure": {"cell": {"a": 8.98, "b": 8.549, "c": 4.664}, "sites": [["Al", "8d", 0.1301, 0.0804, 0.0966], ["H", "8d", 0.2206, 0.1358, 0.5595], ["Si", "4c", 0.4392, 0.25, 0.8977], ["O", "4c", 0.0299, 0.25, 0.2945], ["O", "4c", 0.2537, 0.25, 0.9279], ["O", "8d", 0.0071, 0.5945, 0.2129], ["O", "8d", 0.2484, 0.5632, 0.9092]], "relaxed_in": "PBEsol", "starting_structure": "a calculated one from the Open Quantum Materials Database"}, "values": {"bulk_modulus_in_GPa": null, "shear_modulus_in_GPa": null, "Young's_modulus_in_GPa": null}, "notes_on_the_results": {"notes": ["Stiffness: a strain of about 1% moves atoms by up to 0.76 Å, too far for the stresses to be taken as linear in it, so there are no reliable elastic constants. The crystal is very soft along that motion, or unstable. Atoms of the site H move furthest, one of them roughly along [110], under the strain ε₁ = −1%, ε₄ = −1.5% (x along a and y in the plane of a and b).", "A linear fit to the stresses all the same gives, in GPa, C₁₁ = 252, C₁₂ = 27.3, C₁₃ = 219, C₂₂ = 271, C₂₃ = 122, C₃₃ = 143, C₄₄ = 87.0, C₅₅ = 117, C₆₆ = 81.6 (atoms relaxed under strains of about 1%, x along a and y in the plane of a and b). By those the crystal would be mechanically unstable. These numbers may be far off, and don't count as results."]}, "run_times": {"this_calculation": ["Our DFT code, PBEsol relaxation in a fixed cell for the elastic constants, 6 runs (44 atoms, 60 k-points): from 12 s (7 steps) to 26 s (13 steps) on 16 vCPUs (AMD EPYC), summing to 1.7 min."]}}